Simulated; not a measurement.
{"what": "The passage of one S atom through graphene with a four-atom hole (one C and its three neighbours) whose 6 rim atoms each carry one H.", "series": ["Non-metal atoms through graphene with a four-atom hole (one C and its three neighbours) whose 6 rim atoms each carry one H (the atom changes)", "S atoms through openings in graphene (the opening changes)"], "method": "Plane-wave PAW DFT in VASP 6.6.1, with Gaussian smearing of 0.05 eV, and a correction of the energy for the cell's dipole. Structures, and every value that names no other method, are from r²SCAN+rVV10 on a shifted 2×2 k-mesh, at its own lattice constant. Structures, paths and vibrations are on quicker settings (450 eV, coarser grids and softer datasets), and the values under energies are single points at 500 eV. At each minimum and top the next lower total moment was tried too. So was the next higher, if the free guest and the empty sheet have that much, if moments were opposed, or if the gap for turning a spin was under 1.2 eV. Where a low-lying state had two or more unpaired electrons on separate atoms, one start with those opposed was tried as well. The values of HSE06+D3(BJ), rev-vdW-DF2, RPBE+D3(0) are single points at those structures, from r²SCAN+rVV10's lowest spin state and any of another total within 0.4 eV, and not their own minima or saddles. D3 is added by the library dftd3, with no three-body term. Each value under energies includes the change that r²SCAN+rVV10 gave on a shifted 4×4 k-mesh. The periodic cell is neutral, with one guest, and the sheet free-standing, with no substrate or field. Spin is collinear, with no spin–orbit coupling. Energies are static, with no zero-point or thermal terms, except where they say so.", "search": "The learned potential PET-MAD-S 1.6 proposed the structures: it dropped the atom on up to ten spots of each face (or of one, where they're alike) and put it at 16 random places in the sheet, all within 3.1 Å of the defect's middle, and relaxed 3 ways through, of which 2 had their minima relaxed in DFT. The minima and tops given here were then relaxed in r²SCAN+rVV10, with every atom free and the cell fixed, by our own optimiser. A hop's images were roughly relaxed across it, each with a spring to its proposed place, and its saddle was then converged with no spring. A saddle's order was tested only in the guest's own vibrations. The atom was also dropped into the widest channel in r²SCAN+rVV10 itself, and straight over the potential's best landing if that lay within the sheet and no other drop had reached it. The potential disfavours an unbonded atom, so DFT also tried it in the widest straight channel, which promised no lower way. The path is the lowest over all those hops, which may be joined through copies by symmetry. Hops that looked far lower than the highest weren't climbed. No path was tried on which the atom stays behind in place of one of the sheet's, or carries one away, so a lower route may exist.", "lab_check": "This kind missed its only measured barrier: r²SCAN+rVV10 gives 4.2 eV for H through flat graphene, four times the 1.0 eV that one lab infers for it (Sun et al., arXiv:1912.09220), perhaps of another process. H's binding to graphene is within 3% of a value inferred from its lifetime on graphite, and Si's bond in graphene's vacancy within 4% of its imaged length. Six of seven observed sites or moments are right. The exception is H on h-BN, which is seen on B in a thin film, and here rests unbonded. Nothing is checked for the chalcogenides, or for a barrier at a defect.", "known_errors": "The search can miss a lower path or minimum. Two random cases that were searched again, harder and from another seed, gave the same within 1 meV, which is too few to say how often. The cell's size is still untested for atoms. The other functionals are at the main one's lattice constant, so part of their spread is strain. In graphene and h-BN, RPBE gains about 0.8 eV for each Å by which the sheet's bonds lengthen in all, which can be most of a low barrier, and rev-vdW-DF2 a third of that. ", "definitions": "A minimum counts if the guest has pulled none of the sheet's atoms from its place and lies within 3.9 Å of the defect's axis, or else only where no other was found. A landing is the lowest such one that an atom dropped from that side relaxed into, which can lie within the sheet, or any lower one on the paths at over 0.5 Å from the middle on that side, if the way from there has the same top. A barrier is the path's top over that landing, so it leaves out the energy to get away again afterwards. The binding energy is the free atom's and the empty sheet's, less that of the deepest minimum that counts, which needn't lie on the path. A height is over the sheet's middle plane, as that lies about the atom. ", "doubts": ["Some of these results are doubtful; see the notes after them."], "empty_sheet": {"cell": "C68H6", "lattice_constant_A": 2.456, "faces_are_alike": true, "widest_straight_channel_radius_to_the_nuclei_A": 1.65, "buckling_A": 1.88, "cell_moment_muB": {"r²SCAN+rVV10": 2.0, "HSE06+D3(BJ)": 2.0, "rev-vdW-DF2": 2.0, "RPBE+D3(0)": 2.0}, "about": "It was relaxed from the lowest form that an earlier search, in our DFT code, had found from starts near the plain cut. One whose atoms have hopped to other sites could be lower.", "largest_move_as_the_opening_relaxed_A": 1.59}, "free_atom_moment_muB": {"r²SCAN+rVV10": 2.0, "HSE06+D3(BJ)": 2.0, "rev-vdW-DF2": 2.0, "RPBE+D3(0)": 2.0}, "outcome": "There is no barrier to give, as no path gave a reliable top.", "energies": {"binding_energy_eV": {"r²SCAN+rVV10": 2.84, "HSE06+D3(BJ)": 2.99, "rev-vdW-DF2": 3.17, "RPBE+D3(0)": 2.88}, "deepest_minimum_over_an_adatom_on_the_perfect_sheet_eV": {"r²SCAN+rVV10": -2.27, "HSE06+D3(BJ)": -2.45, "rev-vdW-DF2": -2.34, "RPBE+D3(0)": -2.27}}, "agreement": {"binding_energy": "The 4 functionals span 0.33 eV (12% of r²SCAN+rVV10's value), and agree on the sign."}, "landing_from_above": {"height_A": 0.67, "nearest_neighbours_A": {"C": [1.8, 1.8]}, "moment_in_the_guest's_paw_sphere_muB": 0.0, "guest_bader_charge_e": 0.05, "largest_move_of_a_sheet_atom_A": 2.11, "cell_moment_muB": 0}, "deepest_minimum": {"height_A": -1.15, "nearest_neighbours_A": {"C": [1.81, 1.83]}, "moment_in_the_guest's_paw_sphere_muB": 0.0, "guest_bader_charge_e": 0.02, "largest_move_of_a_sheet_atom_A": 1.69, "cell_moment_muB": 0}, "held_in_the_widest_channel": {"about": "In r²SCAN+rVV10 on the quicker settings, with the atom held at the height at which that is narrowest, and all else roughly relaxed on a spring. It needn't be a minimum or a saddle.", "over_the_free_atom_eV": 0.76}, "structures": {"about": "Cartesian positions in Å, from r²SCAN+rVV10, of the guest and then of 24 of the sheet's atoms about its way.", "cell": [[14.737, 0.0, 0.0], [-7.368, 12.762, 0.0], [0.0, 0.0, 14.0]], "empty": ["C -1.37 2.21 0.94", "C -1.26 3.56 0.55", "C 1.23 -2.29 -0.94", "C 2.45 -2.87 -0.55", "C 2.52 0.05 -0.02", "C 3.68 -0.70 -0.20", "C 1.30 2.15 0.02", "C 2.51 1.45 0.00", "C 1.24 3.54 0.20", "C 3.68 -2.13 -0.36", "C 3.73 2.15 0.00", "C -3.67 -0.69 0.26", "C -2.43 -2.83 -0.26", "C -2.55 0.05 0.68", "C -2.54 1.46 0.69", "C 0.00 -4.30 -0.34", "C -1.23 -2.23 -0.68", "C -0.01 -2.93 -0.69", "H -1.23 -1.19 -0.97", "H -1.64 -0.48 0.97", "H -0.53 1.70 1.39", "H 0.41 1.59 -0.17", "H 1.58 -0.44 0.17", "H 1.21 -1.31 -1.39"], "landing_from_above": ["S 1.12 -0.64 0.19", "C -1.33 2.19 0.80", "C -1.25 3.53 0.44", "C 1.18 -2.18 -0.75", "C 2.48 -2.88 -0.47", "C 2.48 0.06 -0.75", "C 3.74 -0.71 -0.47", "C 1.31 2.21 -0.39", "C 2.49 1.52 -0.43", "C 1.23 3.56 0.00", "C 3.70 -2.13 -0.40", "C 3.71 2.16 -0.18", "C -3.69 -0.69 0.44", "C -2.47 -2.85 0.00", "C -2.56 0.06 0.80", "C -2.53 1.46 0.71", "C -0.02 -4.30 -0.18", "C -1.26 -2.24 -0.39", "C -0.07 -2.92 -0.43", "H -1.27 -1.19 -0.67", "H -1.66 -0.44 1.11", "H -0.44 1.66 1.11", "H 0.40 1.69 -0.67", "H 2.21 -0.07 -1.81", "H 1.17 -1.87 -1.81"], "deepest_minimum": ["S 1.32 -0.55 -1.64", "C -1.36 2.23 0.91", "C -1.26 3.57 0.52", "C 1.25 -2.31 -1.25", "C 2.51 -2.87 -0.59", "C 2.39 -0.02 -0.25", "C 3.71 -0.71 -0.32", "C 1.28 2.18 -0.17", "C 2.45 1.48 -0.19", "C 1.23 3.57 0.10", "C 3.70 -2.13 -0.39", "C 3.69 2.15 -0.08", "C -3.68 -0.66 0.39", "C -2.42 -2.80 -0.09", "C -2.57 0.08 0.79", "C -2.55 1.49 0.74", "C 0.00 -4.26 -0.35", "C -1.20 -2.17 -0.49", "C -0.03 -2.86 -0.62", "H -1.21 -1.12 -0.76", "H -1.66 -0.42 1.11", "H -0.50 1.71 1.30", "H 0.37 1.65 -0.39", "H 1.87 -0.38 0.65", "H 1.26 -2.76 -2.25"]}, "notes_on_the_results": {"doubts": ["1 of the proposed minima didn't relax in DFT, and could be lower."]}, "run_times": ["r²SCAN+rVV10 relaxations of the perfect sheet's unit in VASP, at eight lattice constants (2 atoms): 292 s on 8 vCPUs (AMD EPYC).", "r²SCAN+rVV10 relaxation in VASP, with any trials of other spin states, 9 runs (74 to 75 atoms): 1,642 to 31,605 s each on 16 vCPUs (AMD EPYC, Intel Xeon).", "a search for resting places and paths, by the learned potential PET-MAD-S 1.6 (75 atoms): 1,397 s on 8 vCPUs (AMD EPYC).", "r²SCAN+rVV10 relaxation of one image across its path, in VASP, 86 runs (75 atoms): 776 to 12,257 s each on 16 vCPUs (AMD EPYC, Intel Xeon).", "r²SCAN+rVV10 search for the lowest crossing of two spin states, in VASP, 4 runs (75 atoms): 11,111 to 18,870 s each on 16 vCPUs (AMD EPYC, Intel Xeon).", "r²SCAN+rVV10 search for a saddle in VASP, with the guest's vibrations and any trials of other spin states there, 6 runs (75 atoms): 2,423 to 12,734 s each on 16 vCPUs (AMD EPYC, Intel Xeon).", "r²SCAN+rVV10 search for a saddle in VASP, which didn't settle, 6 runs (75 atoms): 3,052 to 25,394 s each on 16 vCPUs (AMD EPYC, Intel Xeon).", "single points in VASP, with any trials of other spin states, by r²SCAN+rVV10, rev-vdW-DF2, RPBE+D3(0), 4 runs (74 to 75 atoms): 3,240 to 7,992 s each on 16 vCPUs (AMD EPYC, Intel Xeon).", "single points in VASP, with any trials of other spin states, by r²SCAN+rVV10, HSE06+D3(BJ), 4 runs (74 to 75 atoms): 1,499 to 9,113 s each on 32 vCPUs (AMD EPYC, Intel Xeon).", "single points in VASP, with any trials of other spin states, by r²SCAN+rVV10 (74 atoms): 3,094 s on 16 vCPUs (AMD EPYC).", "the guest's vibrations by finite differences, in r²SCAN+rVV10, in VASP (75 atoms): 1,000 s on 16 vCPUs (AMD EPYC).", "single points in VASP, with any trials of other spin states, by r²SCAN+rVV10, rev-vdW-DF2, RPBE+D3(0) (1 atoms): 603 s on 8 vCPUs (AMD EPYC).", "single points in VASP, with any trials of other spin states, by r²SCAN+rVV10, HSE06+D3(BJ) (1 atoms): 312 s on 8 vCPUs (AMD EPYC).", "single points in VASP, with any trials of other spin states, by r²SCAN+rVV10 (1 atoms): 139 s on 8 vCPUs (AMD EPYC)."]}